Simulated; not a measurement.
{"formula": "Ta5Cr4Fe", "space_group": "P4/mmm", "property": "magnetic ground state among collinear orders", "method": {"name": "r²SCAN", "program": "dft", "known_error": "On metals of V to Ni other than oxides and halides in our tests, it told rightly whether a magnet has a net moment or is an antiferromagnet in 82 of 96, made strong magnets' net moments 14% too large on average, and gave moments to 13 of 22 that have no magnetic order. Its competing phases and elements may have used any of our builds. Put on one zero, their energies agreed within 0.13 meV per atom in nine of ten, but about one magnetic run in fifty ended in another state."}, "notes": ["The moments are spins alone, and a site's is that within a sphere whose radius is about 0.4 of its atom's shortest bond.", "A label such as Ta2 counts that element's sites, in the structure's order.", "The values with spin–orbit coupling rest on a further run, with no atom moved and the spins started along c. All the others leave it out.", "r²SCAN puts the magnetic metals Cr, Fe and Co too low in energy beside many of their compounds, so one that has been made can seem unstable, most of all where that element is among its competing phases.", "Plain r²SCAN's moments in the antiferromagnetic metals that we tested were about right where the measured ones are large, but 1 to 2 μB too high where those are about 2 μB or less. Plain r²SCAN also gives moments, small or large, to many metals that have no magnetic order."], "caution": "Some of these results are doubtful; see the notes after them.", "values": {"magnetic_order": "antiferromagnetic", "kind_of_order_is_decided_in_this_method": false, "net_moment_μB_per_formula_unit": 0.0, "site_moments_μB": {"Ta2": [0.23, -0.23], "Ta3": [0.03, -0.03], "Cr1": [1.01, -1.01], "Cr2": [0.91, -0.91], "Fe": [1.26, -1.26]}, "with_spin_orbit": {"sizes_of_spin_moments_μB": {"Ta": {"from": 0.0, "to": 0.23}, "Cr": 0.96, "Fe": 1.28}}, "without_it_on_the_same_k_points": {"sizes_of_spin_moments_μB": {"Ta": {"from": 0.0, "to": 0.23}, "Cr": 0.96, "Fe": 1.26}}, "list_of_orders": [{"order": "the ground state's order (spins opposed in all of the Cr2–Fe pairs at 3.04 Å, 1/5 of the Cr1–Cr1 pairs at 3.09 Å and none of the Cr1–Cr2 pairs at 3.11 Å)", "energy_meV_per_magnetic_atom": -9.2}, {"order": "Cr opposed to Fe (spins opposed in all of the Cr2–Fe pairs at 3.04 Å, none of the Cr1–Cr1 pairs at 3.09 Å and none of the Cr1–Cr2 pairs at 3.11 Å)", "energy_meV_per_magnetic_atom": -7.7}, {"order": "spins opposed in half of the Cr2–Fe pairs at 3.04 Å, 1/5 of the Cr1–Cr1 pairs at 3.09 Å and none of the Cr1–Cr2 pairs at 3.11 Å", "energy_meV_per_magnetic_atom": -7.7}, {"order": "parallel spins", "energy_meV_per_magnetic_atom": 0}]}, "structure": {"cell": {"a": 3.081, "c": 15.47}, "sites": [["Ta", "1a", 0, 0, 0], ["Ta", "2g", 0, 0, 0.2022], ["Ta", "2g", 0, 0, 0.4015], ["Cr", "2h", 0.5, 0.5, 0.1013], ["Cr", "2h", 0.5, 0.5, 0.3021], ["Fe", "1d", 0.5, 0.5, 0.5]], "relaxed_in": "r²SCAN", "starting_structure": "a calculated one from the Alexandria database"}, "ground_state": {"method": "r²SCAN", "program": "dft", "energy_above_hull_meV_per_atom": 66}, "notes_on_the_results": {"notes": ["By their coarse meshes of k-points, the list's energies can be several meV off.", "The magnetic order is undecided, since the lowest states are too close to rank with confidence. One of them has a net moment of 0.5 μB per formula unit, and the values are for another. Spins are opposed in all of the Cr2–Fe pairs at 3.06 Å and in none of the Cr1–Cr1 pairs at 3.08 Å.", "This is the lowest state found from 36 collinear starts. The list's distances and energies, per Cr or Fe atom, are from rougher runs with fewer k-points, on the structure relaxed from parallel spins. With the two compared states relaxed and with the full k-points, this state lies 11.2 meV per Cr or Fe atom below parallel spins. The list leaves out further states, from −6.3 up."]}}